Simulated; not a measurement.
{"formula": "Rb3As2", "space_group": "C2/c", "property": "relaxed structure and formation energy", "method": {"name": "r²SCAN+rVV10", "program": "dft", "known_error": "On compounds with a large volume per atom in our tests, it missed measured formation enthalpies by 0.06 eV per atom and volumes by 1.7% on average. Its competing phases and elements may have used any of our builds. Put on one zero, their energies agreed within 0.13 meV per atom in nine of ten, but about one magnetic run in fifty ended in another state."}, "notes": ["A learned potential took the relaxation's first steps, and DFT finished it. No distortion of lower symmetry was looked for, except any that an order of spins or orbitals brings, so the crystal may be unstable against one.", "The hull is built from a list of measured and predicted phases of these elements, in the same method. Most of those were relaxed by a learned potential and then loosely by DFT, which in a few left the potential's cell as it was.", "The states at the Fermi level are averaged over about 0.1 eV.", "A label such as Rb1 counts that element's sites, in the structure's order.", "The formation energy is relative to bcc Rb and grey As.", "Our list of phases has no other structure of this formula, so none was compared."], "caution": "Some of these results are doubtful; see the notes after them.", "values": {"formation_energy_eV_per_atom": -0.512, "energy_above_hull_meV_per_atom": 19, "cohesive_energy_eV_per_atom": 2.23, "band_gap_eV": 0.0, "states_at_fermi_level_per_eV_per_atom": 0.68, "unenhanced_sommerfeld_coefficient_mJ_per_K2_per_mol_of_atoms": 1.6, "density_g_per_cm3": 3.77, "volume_Å3_per_atom": 35.82, "magnetic_order": "ferromagnetic", "kind_of_order_is_decided_in_this_method": false, "net_moment_μB_per_formula_unit": 1.0, "dimensions_of_bonding": 3, "is_polar": false, "nearest_neighbours_Å": {"As–As": 2.4, "Rb–As": 3.46, "Rb–Rb": 3.6}, "neighbours": {"Rb1": "8 Rb at 3.60 to 4.31 Å and 6 As (2 at 3.70, 2 at 3.71 and 2 at 3.75 Å)", "Rb2": "6 As at 3.46 to 3.70 Å and 6 Rb at 3.60 to 4.31 Å", "As": "1 As at 2.40 Å and 9 Rb at 3.46 to 3.75 Å"}, "lowest_mixture_of_other_formulas": [{"formula": "Rb5As4", "space_group": "C2/m", "share_of_atoms": 0.771, "formation_energy_eV_per_atom": -0.565, "structure_is_by_analogy": true}, {"formula": "Rb3As", "space_group": "P6_3/mmc", "share_of_atoms": 0.229, "formation_energy_eV_per_atom": -0.417, "structure_is_from": "the Materials Project"}], "energy_above_that_mixture_meV_per_atom": 19}, "structure": {"cell": {"a": 8.995, "b": 9.05, "c": 9.068, "beta": 103.93}, "sites": [["Rb", "4e", 0, 0.1674, 0.25], ["Rb", "8f", 0.2162, 0.4565, 0.9861], ["As", "8f", 0.0865, 0.2198, 0.6677]], "relaxed_in": "r²SCAN+rVV10", "before_relaxation": {"source": "a calculated one, made by putting other elements into a structure from the Materials Project or the Crystallography Open Database and relaxing it with the learned potential PET-OMat", "space_group": "C2/c", "cell": {"a": 9.194, "b": 9.489, "c": 9.169, "beta": 105.55}, "sites": [["Rb", "4e", 0, 0.1632, 0.25], ["Rb", "8f", 0.2105, 0.4535, 0.9787], ["As", "8f", 0.0845, 0.2106, 0.6675]]}}, "notes_on_the_results": {"notes": ["The magnetic order is undecided, since a rougher run with opposed spins, which are slight within the atomic spheres, ended near or below parallel spins and wasn't followed up. DFT often gives a metal weak moments that the real one lacks, so this one's may not be real."]}, "run_times": {"relaxation_and_ground_state": ["The learned potential PET-MAD, first guess at the structure, which DFT may not use (10 atoms): 12 s on 4 vCPUs (Intel Xeon).", "r²SCAN+rVV10 single point, 2 runs (10 atoms): 17 s (96 k-points, light settings) and 22 s (30 k-points, spin-polarised) on 4 vCPUs (Intel Xeon).", "r²SCAN+rVV10 single point, 9 runs (spin-polarised, light settings): from 11 s to 25 s (both of those: 10 atoms, 96 k-points) on 16 vCPUs, summing to 2.6 min.", "r²SCAN+rVV10 relaxation, 4 runs (10 atoms): from 10 s (300 k-points, 2 steps) to 41 s (294 k-points, spin-polarised, 2 steps) on 16 vCPUs, summing to 1.8 min.", "r²SCAN+rVV10 single point with band energies, 2 runs (10 atoms, 294 k-points, spin-polarised): 25 s (bands at 25 k-points) and 58 s (bands at 168 k-points) on 16 vCPUs.", "Together these used 96 vCPU-minutes."]}}